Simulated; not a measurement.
{"formula": "Ca2LaNi9", "space_group": "R-3m", "property": "magnetic ground state among collinear orders", "method": {"name": "r²SCAN", "program": "dft", "known_error": "On metals of V to Ni other than oxides and halides in our tests, it told rightly whether a magnet has a net moment or is an antiferromagnet in 82 of 96, made strong magnets' net moments 14% too large on average, and gave moments to 13 of 22 that have no magnetic order. Its competing phases and elements may have used any of our builds. Put on one zero, their energies agreed within 0.13 meV per atom in nine of ten, but about one magnetic run in fifty ended in another state."}, "notes": ["The moments are spins alone, and a site's is that within a sphere whose radius is about 0.4 of its atom's shortest bond.", "A label such as Ni1 counts that element's sites, in the structure's order.", "Moments that are too large can reverse the polarisation's sign, as they do in iron.", "In our tests r²SCAN made most magnetic metals' net moments too large, a few by over half. A weak moment can be several times too large, and even a large one may not be real."], "caution": "Some of these results are doubtful; see the notes after them.", "values": {"magnetic_order": "ferromagnetic", "kind_of_order_is_decided_in_this_method": false, "net_moment_μB_per_formula_unit": 2.33, "magnetisation_T": 0.16, "site_moments_μB": {"Ca": -0.05, "La": -0.07, "Ni1": 0.24, "Ni2": 0.35, "Ni3": 0.36}, "spin_polarisation_at_fermi_level_percent": -44, "list_of_orders": [{"order": "parallel spins", "energy_meV_per_magnetic_atom": 0}, {"order": "spins opposed in all of the Ni3–Ni3 pairs at 4.38 Å (0.3 μB on only 8/9 of the Ni)", "energy_meV_per_magnetic_atom": 3.7}, {"order": "no moments", "energy_meV_per_magnetic_atom": 19.1}]}, "structure": {"cell": {"a": 4.988, "c": 24.218}, "sites": [["Ca", "6c", 0, 0, 0.1419], ["La", "3a", 0, 0, 0], ["Ni", "3b", 0, 0, 0.5], ["Ni", "6c", 0, 0, 0.3324], ["Ni", "18h", 0.1655, 0.8345, 0.4146]], "relaxed_in": "r²SCAN", "starting_structure": "a calculated one from the Open Quantum Materials Database"}, "ground_state": {"method": "r²SCAN", "program": "dft", "energy_above_hull_meV_per_atom": 0}, "notes_on_the_results": {"notes": ["By their coarse meshes of k-points, the list's energies can be several meV off.", "The polarisation is averaged over about 0.1 eV, and is negative since it favours the minority spin.", "The magnetic order is undecided, since the lowest states are too close to rank with confidence. One of them has opposed spins and no net moment, and the values are for another. DFT often gives a metal weak moments that the real one lacks, so this one's may not be real.", "This is the lowest state found from eight collinear starts. The list's distances and energies, per Ni, are from rougher runs with fewer k-points, on the structure relaxed from parallel spins. With the full k-points, and relaxed only where that promised a gain, the best other state lies 3.1 meV per Ni higher."]}}